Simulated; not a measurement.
{"formula": "MgCoSn4", "space_group": "I4/mcm", "property": "Mössbauer parameters", "of": {"nucleus": "119Sn"}, "method": {"name": "r²SCAN", "program": "dft", "known_error": "In our tests its isomer shifts missed 27 measured ones by 0.12 mm/s on average, and its splittings were typically a quarter off, and too large for tin(II)."}, "notes": ["The parameters are for atoms at rest. Velocities are for the γ ray of 23.87 keV. The splitting has the sign of eQVzz, for the excited level's tabulated quadrupole moment Q of −132 mb (Stone, IAEA, INDC(NDS)-0833, 2021).", "The hyperfine field rests on the calculated magnetic order, leaves out its orbital and dipolar parts, and isn't given as a value. At Sb in Pd₂MnSb it was 15% too large (Phys. Rev. C 13, OSTI 7362589).", "The isomer shift is against CaSnO₃ or SnO₂, from the density at the nucleus by a straight line that is fitted to the measured shifts of 27 sites. How well it ranks similar crystals hasn't been tested.", "Spin–orbit coupling is left out, which can move the gradients at and beside Sn. In our tests it moved some heavy elements' by next to nothing, and Bi's in Bi₂Se₃ by over half.", "The gradients are those of the magnetic state, whose order, uneven filling of the orbitals or slight distortion can give a site a gradient or an asymmetry that the structure's symmetry forbids.", "The remaining notes are on the crystal's structure and ground state.", "r²SCAN puts the magnetic metals Cr, Fe and Co too low in energy beside many of their compounds, so one that has been made can seem unstable, most of all where that element is among its competing phases. r²SCAN puts grey tin, the reference for Sn, about 0.1 eV per atom too far below white tin, the metal (against the real difference in Mehl et al., arXiv:2010.07168). So a metal's formation energy can be about 0.1 eV too high for each Sn atom, as our fit to measured intermetallics also finds, with a wide scatter. That changes its energy above the hull only where elemental Sn is a competing phase.", "r²SCAN can give a metal moments that are too large, or that the real one lacks, and can choose the wrong order."], "structure": {"cell": {"a": 6.667, "c": 11.729}, "sites": [["Mg", "4c", 0, 0, 0], ["Co", "4a", 0, 0, 0.25], ["Sn", "16l", 0.1591, 0.6591, 0.1413]], "relaxed_in": "r²SCAN", "starting_structure": "a calculated one, made by putting other elements into a structure from the Materials Project or the Crystallography Open Database and relaxing it with the learned potential PET-OMat"}, "values": {"sites": {"Sn": {"isomer_shift_mm_per_s": 2.35, "quadrupole_splitting_mm_per_s": 0.61, "Vzz_1e21_V_per_m2": -7.15, "asymmetry": 0.48, "Vzz_axis": "at right angles to c", "contact_hyperfine_field_T": null}}}, "ground_state": {"method": "r²SCAN", "program": "dft", "energy_above_hull_meV_per_atom": 127, "magnetic_order": "ferromagnetic"}, "notes_on_the_results": {"notes": ["At Sn the calculation gives a contact hyperfine field of +51.0 T, counted as positive along the crystal's net spin moment.", "By Löwdin's projections, Sn's valence shell holds 1.61 s and 2.76 p electrons, of which the p orbital along the axis of Vzz holds 1.03 electrons, and the two across it 0.86 each on average. These counts move charge from anions to cations, so they compare only between sites with like neighbours, and to about 0.03 electron. In our tests an imbalance of under 0.2 electron followed the gradient poorly. In a few test crystals an s electron was worth about +3.6 mm/s of shift, and a p electron −0.4."]}, "run_times": {"this_property": ["r²SCAN single point with electric field gradients, 2 runs (12 atoms, spin-polarised): 31 s (432 k-points) and 52 s (800 k-points) on 16 vCPUs (AMD EPYC).", "r²SCAN single point (12 atoms, 8×8×8 k-mesh, spin-polarised): 42 s on 16 vCPUs (AMD EPYC).", "Together these used 33 vCPU-minutes."]}}